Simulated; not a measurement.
{"subject": "Diffusion of one Ru adatom on two layers of pseudomorphic Pd on W(110)", "series": ["Adatoms on two layers of pseudomorphic Pd on W(110), in which the adatom changes", "Ru adatoms on W(110), with a pseudomorphic cap beneath them, in which the cap changes"], "substrate": "The cell has Pd₃₂W₄₈ and one adatom, in 10.95 × 10.95 Å at 109°, and is 24.4 Å high. It was cut from the bcc crystal (a = 3.162 Å in r²SCAN+rVV10), with close-packed rows along x, and its lowest 32 atoms are held. The added element's arrangement is a chosen model, begun on the sites that continue the metal's own stacking, and wasn't compared with others, such as mixed, clustered or misfitted ones. The clean slab was relaxed in each semilocal method, also from one random shake, after which it distorted by up to 0.73 Å in r²SCAN+rVV10 (which lowers the cell by 0.82 eV). Each method keeps its own lowest structure, and the others' began from r²SCAN+rVV10's. No other reconstruction was tried, whatever the real face does.", "method": {"r²SCAN+rVV10": "Plane-wave PAW in the DFT code, with a cutoff of 450 eV (the middle of a smooth one), 3 × 3 k-points centred on Γ, Gaussian smearing of 0.15 eV extrapolated to zero, and a dipole correction. Spin is collinear, with a free moment. Each site and saddle is converged to 0.03 eV/Å on DFT's own forces, and each saddle's DFT curvature along its path is negative or nearly zero, unless a doubt says otherwise. Forces had an SCF tolerance of 1e-6 eV an atom, which is looser than the default. Each energy had the default, and the program's search for lower electronic states.", "PBEsol": "Converged in the same way at its own lattice constant (-0.2%), with a cutoff of 420 eV. r²SCAN+rVV10's points didn't give its barriers, so it had a search of its own, from those paths.", "RPBE": "Converged in the same way at its own lattice constant (+1.1%), with a cutoff of 420 eV. Its points began at r²SCAN+rVV10's, and it had no search of its own for other sites or paths.", "search": "The learned potential PET-MAD-S v1.6.0 and then PET-OMat-S v1.0.0, corrected to this case's 36 r²SCAN+rVV10 points, proposed the structures. From 9 unlike places it found 1 site and traced 3 paths between sites, and 1 exchange with one surface atom, of which DFT followed the lowest if it came within about 0.6 eV of the hops. Every energy here is DFT's, but which sites a saddle joins, and the stability of each point in other directions, rest on that corrected potential.", "left_out": "The energies have no zero-point or thermal part, and no spin–orbit coupling. The cell is neutral, and the surface has no defects but those named."}, "known_errors": ["No measurement on a strained, capped, alloyed or partly covered metal was compared. Against 87 measured barriers on flat faces, mostly of metals, r²SCAN+rVV10's median error is 26% (0.08 eV), more often too high than too low, which misses our mark of 20%. Between cases that share an adatom or a substrate and differ by over 0.1 eV, it has the right order in 169 of 186 pairs, with a mean error of 47% of the mean difference. The measurements have errors too, and those of different laboratories sometimes differ severalfold. On the 67 that all three have, the median errors are 25% in r²SCAN+rVV10, 26% in PBEsol and 19% in RPBE.", "Against 26 measured adsorption energies of metal atoms, nearly all on metals, r²SCAN+rVV10's median error is 26% (0.53 eV; always guessing the measured median gives 15%), and it binds too strongly in 21. That misses our mark of 10%.", "A harder search from other starts, begun on another potential, was made for 24 random cases of this sort. It changed none of 31 barriers by over 0.03 eV, and 2 more had a value in only one of the searches. Rearranged structures are only met by chance, and it met one over 0.1 eV below the usual search's lowest in 1 of those cases. In one its lowest site was 1.6 eV (20%) higher.", "In 15 random cases on flat metals, two more layers with a finer k-mesh and more vacuum changed barriers by a mean of 0.01 eV (2% of their mean size) and at most 0.03 eV, and adsorption energies by a mean of 0.04 eV (1% or less of their mean size) and at most 0.14 eV. In 1 case the larger cell gave no barrier. In one more the two cells' lowest sites were unlike structures, 2.8 eV apart.", "In 11 random cases on flat metals, a wider cell changed barriers by a mean of 0.01 eV (3% of their mean size) and at most 0.07 eV, and adsorption energies by a mean of 0.04 eV (1% of their mean size) and at most 0.11 eV. In one more the two cells' lowest sites were unlike structures, 1.1 eV apart."], "meanings": "An adsorption energy is from the clean slab and the free atom, and is negative where the atom binds. A barrier for hopping is the highest saddle on the lowest route that was found from the adatom's lowest site to a copy of it, less that site's energy. A structure counts as rearranged, and not as a site, if an atom of the slab has left its place, or if the adatom lies over 2 Å below where it would touch the slab from above (by covalent radii). In an exchange the adatom takes a surface atom's place, and that atom becomes the adatom. Its barrier also counts from the lowest site.", "doubts": ["Some of these results are doubtful; see the notes after them."], "energies_eV": {"barrier for hopping, in the easiest direction": {"r²SCAN+rVV10": 0.814, "RPBE": 0.718}, "barrier for exchange with a surface atom": {"r²SCAN+rVV10": 0.71, "RPBE": 0.668}, "adsorption energy": {"r²SCAN+rVV10": -4.568, "PBEsol": -5.198, "RPBE": -3.741}, "adsorption energy in the rearranged structure": {"r²SCAN+rVV10": -4.633}}, "not_found": ["The barrier for exchange with a surface atom isn't given in PBEsol, as PBEsol's lowest route slides a whole endless row of the surface, which only so small a cell allows. That route's top lies 0.32 eV above the site.", "The barrier for hopping in the easiest direction isn't given in PBEsol, as a structure that it uses has a whole endless row of the surface slid along, which only so small a cell allows."], "agreement_between_methods": ["The barrier for hopping spans 0.096 eV among these 2 methods, or 13% of their mean size.", "The adsorption energy spans 1.457 eV among these 3 methods, or 32% of their mean size.", "Of the easiest hop and exchange, exchange is lower in r²SCAN+rVV10 and RPBE.", "They agree on the sign of each energy that more than one of them gives."], "rates_per_second": {"about": "At 25, 100, 250 and 400 °C, for crossing one copy of that saddle from the site that its barrier counts from, by transition-state theory with no tunnelling or recrossing. Every method takes r²SCAN+rVV10's prefactors, which treat the adatom alone, on a held slab, as a quantum harmonic oscillator. The prefactors haven't been checked against measurements, and an error of 0.1 eV in a barrier changes a rate 49-fold at 25 °C and 5.6-fold at 400 °C.", "hopping, in the easiest direction": {"prefactor": "3.5e12, 3.4e12, 3.4e12, 3.4e12 (from vibrations of 3.7, 4.7 and 4.9 THz at the site, and 4.7 and 5.2 THz across the saddle)", "r²SCAN+rVV10": "6.0e-2, 3.5e1, 4.9e4, 2.8e6", "RPBE": "2.5e0, 6.9e2, 4.2e5, 1.4e7", "fastest_over_slowest": "42, 20, 8.4, 5.2"}, "exchange with a surface atom": {"prefactor": "3.5e12, 3.4e12, 3.4e12, 3.4e12 (assumed to be that for hopping in the easiest direction, so these rates may be tenfold off or more)", "r²SCAN+rVV10": "3.4e0, 8.9e2, 5.0e5, 1.7e7", "RPBE": "1.8e1, 3.3e3, 1.3e6, 3.4e7", "fastest_over_slowest": "5.1, 3.7, 2.5, 2.1"}}, "routes_in_r²SCAN+rVV10": {"barrier for hopping, in the easiest direction": "Routes of this height span the whole plane. On the corrected potential one of them has 1 move, of 2.7 Å, and advances by (2.7, 0.0) Å.", "barrier for exchange with a surface atom": "On the corrected potential the Pd atom that is pushed out ends 3.0 Å from where the adatom was, along [001]."}, "sites_and_saddles_in_r²SCAN+rVV10": {"lowest site": {"place": "a long bridge (the lattice's own site)", "nearest_neighbours_A": "2 Pd at 2.45, 1 Pd at 2.52, 1 Pd at 2.55", "height_over_the_clean_slab's_outermost_atom_A": 1.48, "most_displaced_atom_of_the_slab": "Pd, by 0.46 Å", "adatom's_Bader_charge_e": 0.42, "adatom's_Hirshfeld_moment_muB": 2.94, "cell's_moment_muB": 4.47, "change_in_the_work_function_eV": -0.43, "atoms_around_the_adatom_A": "Ru 0.00 0.00 0.00; Pd 1.21 1.60 -1.41; Pd -1.16 -1.62 -1.43; Pd -1.69 1.25 -1.38; Pd 1.68 -1.23 -1.47; Pd -0.22 0.18 -3.56"}, "saddle of the hop": {"energy_over_the_lowest_site_eV": 0.814, "place": "0.2 Å from a short bridge", "nearest_neighbours_A": "1 Pd at 2.38, 1 Pd at 2.39, 1 Pd at 2.71", "height_over_the_clean_slab's_outermost_atom_A": 1.6, "most_displaced_atom_of_the_slab": "Pd, by 0.42 Å", "adatom's_Bader_charge_e": 0.42, "adatom's_Hirshfeld_moment_muB": 2.99, "cell's_moment_muB": 4.38, "change_in_the_work_function_eV": -0.52, "adatom's_rough_share_of_the_motion_along_the_path": 0.77, "atoms_around_the_adatom_A": "Ru 0.00 0.00 0.00; Pd -0.57 1.53 -1.74; Pd 0.85 -1.55 -1.61; Pd -1.91 -1.26 -1.45; Pd 2.18 1.13 -1.47; Pd -3.23 1.21 -1.60; Pd 1.28 0.16 -3.79; Pd 3.53 -1.30 -1.56; Pd -1.48 0.11 -3.80"}, "saddle of the exchange": {"energy_over_the_lowest_site_eV": 0.71, "nearest_neighbours_A": "1 Pd at 2.33, 1 Pd at 2.42, 1 Pd at 2.44, 1 Pd at 2.47, 1 Pd at 2.77", "height_over_the_clean_slab's_outermost_atom_A": 0.66, "most_displaced_atom_of_the_slab": "Pd, by 1.33 Å, with its neighbours 1 Ru at 2.33, 1 Pd at 2.51, 1 Pd at 2.55, 1 Pd at 2.56 Å", "adatom's_Bader_charge_e": 0.37, "adatom's_Hirshfeld_moment_muB": 2.31, "cell's_moment_muB": 3.29, "change_in_the_work_function_eV": -0.14, "adatom's_rough_share_of_the_motion_along_the_path": 0.52, "atoms_around_the_adatom_A": "Ru 0.00 0.00 0.00; Pd -1.43 -1.84 0.05; Pd -1.38 1.87 -0.65; Pd 2.01 -1.23 -0.66; Pd 1.68 1.72 -0.57; Pd 0.10 0.45 -2.74; Pd 0.32 -3.56 -0.68; Pd 0.90 -2.15 -2.90; Pd -2.64 0.37 -2.77; Pd -1.83 -2.25 -2.75; Pd -3.75 -1.22 -0.66; Pd 2.87 0.42 -2.79; Pd 0.38 4.11 -0.65"}, "end of the exchange": {"nearest_neighbours_A": "1 Pd at 2.46, 1 Pd at 2.59, 1 Pd at 2.65, 1 Pd at 2.66, 1 Pd at 2.74, 1 Pd at 2.81, 1 Pd at 2.82, 1 Pd at 2.86, 1 Pd at 2.90", "height_over_the_clean_slab's_outermost_atom_A": 0.08, "most_displaced_atom_of_the_slab": "Pd, by 2.23 Å, with its neighbours 1 Ru at 2.46, 1 Pd at 2.63, 1 Pd at 2.67, 1 Pd at 2.68 Å", "place": "in the place of the atom that it pushed out", "adatom's_Bader_charge_e": 0.39, "adatom's_Hirshfeld_moment_muB": 2.33, "cell's_moment_muB": 3.66, "change_in_the_work_function_eV": -0.32, "atoms_around_the_adatom_A": "Ru 0.00 0.00 0.00; Pd -1.17 -1.42 1.63; Pd 2.59 -0.15 0.01; Pd 0.18 1.30 -2.30; Pd -1.31 2.32 -0.06; Pd 1.43 2.34 -0.06; Pd 1.24 -1.24 -2.20; Pd 0.33 -2.80 -0.10; Pd -2.86 -0.11 0.02; Pd -1.48 -1.24 -2.16; Pd -2.56 1.29 -2.29; Pd -2.48 -2.91 -0.11; Pd 2.93 1.28 -2.28; Pd 3.06 -2.85 -0.10"}, "rearranged structure": {"energy_over_the_lowest_site_eV": -0.065, "nearest_neighbours_A": "1 Pd at 2.46, 1 Pd at 2.59, 1 Pd at 2.63, 1 Pd at 2.66, 1 Pd at 2.78, 1 Pd at 2.79, 1 Pd at 2.80, 1 Pd at 2.87, 1 Pd at 2.89", "height_over_the_clean_slab's_outermost_atom_A": 0.02, "most_displaced_atom_of_the_slab": "Pd, by 2.31 Å, with its neighbours 1 Ru at 2.46, 1 Pd at 2.63, 1 Pd at 2.68, 1 Pd at 2.69 Å", "adatom's_Bader_charge_e": 0.39, "adatom's_Hirshfeld_moment_muB": 2.33, "cell's_moment_muB": 3.57, "change_in_the_work_function_eV": -0.32, "atoms_around_the_adatom_A": "Ru 0.00 0.00 0.00; Pd 1.17 1.36 1.68; Pd -2.59 0.12 0.03; Pd -0.27 -1.35 -2.25; Pd 1.26 -2.34 0.00; Pd -0.37 2.76 -0.03; Pd -1.47 -2.38 0.00; Pd -1.26 1.25 -2.16; Pd 2.87 0.11 0.03; Pd 1.48 1.26 -2.13; Pd 2.47 -1.32 -2.23; Pd 2.43 2.89 -0.04; Pd -3.01 -1.31 -2.23; Pd -3.10 2.80 -0.03"}}, "in_the_other_searches": {"PBEsol": {"lowest site": {"place": "a long bridge (the lattice's own site)", "nearest_neighbours_A": "1 Pd at 2.43, 1 Pd at 2.44, 1 Pd at 2.48, 1 Pd at 2.52", "size_of_the_adatom's_moment_muB": 2.44}, "saddle of the easiest hop": {"place": "0.3 Å from a short bridge", "nearest_neighbours_A": "1 Pd at 2.35, 1 Pd at 2.37, 1 Pd at 2.67, 1 Pd at 2.82", "size_of_the_adatom's_moment_muB": 2.53}}}, "clean_surface": {"work_function_eV": {"r²SCAN+rVV10": 5.3, "PBEsol": 5.34, "RPBE": 5.05}, "top_layer's_d_band_centre_from_the_Fermi_level_eV": {"r²SCAN+rVV10": {"Pd": -1.64}}}, "free_atom": {"moment_muB": {"r²SCAN+rVV10": 4.0, "PBEsol": 4.0, "RPBE": 4.0}}, "notes_on_the_results": {"doubts": ["The search met a structure in which the atom has gone beneath the surface, or displaced or reacted with its atoms, and which is 0.07 eV lower in r²SCAN+rVV10 and 0.27 eV lower in PBEsol. So any barriers are those of a metastable adatom, and the barrier to that structure, which wasn't calculated, may be lower."]}, "run_times": ["r²SCAN+rVV10 relaxation of a bulk metal in the DFT code (1 atoms): 9 s on 8 vCPUs (AMD EPYC).", "r²SCAN+rVV10 relaxation of a clean slab (80 atoms): 687 s on 16 vCPUs (AMD EPYC).", "search for sites and paths on the learned potential PET-MAD-S v1.6.0 (81 atoms): 792 s on 8 vCPUs (AMD EPYC).", "r²SCAN+rVV10 single points that steer the search in the DFT code, 11 runs (81 atoms): 140 to 547 s each on 16 vCPUs (AMD EPYC, Intel Xeon, Intel Xeon 6975P-C).", "search for sites and paths on the learned potential PET-OMat-S v1.0.0, corrected to the DFT points so far, 6 runs (81 atoms): 218 to 910 s each on 8 vCPUs (AMD EPYC).", "r²SCAN+rVV10 points that settle a minimum, and its search for lower states, in the DFT code, 3 runs (81 atoms): 454 to 1,513 s each on 16 vCPUs (AMD EPYC, Intel Xeon).", "r²SCAN+rVV10 points that settle a saddle, and its search for lower states, in the DFT code, 2 runs (81 atoms): 1,203 to 3,110 s each on 16 vCPUs (AMD EPYC, AMD EPYC 9755).", "r²SCAN+rVV10 single point of a clean slab, with the search for lower states, in the DFT code (80 atoms): 853 s on 16 vCPUs (Intel Xeon).", "r²SCAN+rVV10 states of a free atom in the DFT code (1 atoms): 40 s on 8 vCPUs (AMD EPYC).", "r²SCAN+rVV10 single points for the adatom's vibrations in the DFT code, 2 runs (81 atoms): 1,103 to 1,313 s each on 16 vCPUs (Intel Xeon).", "PBEsol relaxation of a bulk metal in the DFT code (1 atoms): 8 s on 8 vCPUs (AMD EPYC).", "PBEsol relaxation of a clean slab, 2 runs (80 atoms): 37 to 344 s each on 16 vCPUs (AMD EPYC).", "PBEsol single point of a clean slab, with the search for lower states, in the DFT code (80 atoms): 393 s on 16 vCPUs (Intel Xeon).", "PBEsol states of a free atom in the DFT code (1 atoms): 14 s on 8 vCPUs (AMD EPYC).", "PBEsol points that settle a minimum, and its search for lower states, in the DFT code, 4 runs (81 atoms): 342 to 1,002 s each on 16 vCPUs (AMD EPYC, Intel Xeon, Intel Xeon Platinum 8488C).", "PBEsol points that settle a saddle, and its search for lower states, in the DFT code, 3 runs (81 atoms): 399 to 1,012 s each on 16 vCPUs (Intel Xeon, Intel Xeon 6975P-C).", "PBEsol single points that steer the search in the DFT code, 7 runs (81 atoms): 184 to 674 s each on 16 vCPUs (AMD EPYC, Intel Xeon, Intel Xeon 6975P-C).", "RPBE relaxation of a bulk metal in the DFT code (1 atoms): 7 s on 8 vCPUs (AMD EPYC).", "RPBE relaxation of a clean slab, 2 runs (80 atoms): 62 to 407 s each on 16 vCPUs (AMD EPYC).", "RPBE single point of a clean slab, with the search for lower states, in the DFT code (80 atoms): 805 s on 16 vCPUs (AMD EPYC 9755).", "RPBE states of a free atom in the DFT code (1 atoms): 16 s on 8 vCPUs (AMD EPYC).", "RPBE points that settle a minimum, and its search for lower states, in the DFT code (81 atoms): 667 s on 16 vCPUs (Intel Xeon).", "RPBE points that settle a saddle, and its search for lower states, in the DFT code, 2 runs (81 atoms): 586 to 693 s each on 16 vCPUs (Intel Xeon, Intel Xeon 6975P-C)."]}